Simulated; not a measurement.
{"subject": "A step of wet etching: the Si–O bond of Si(OH)₂F–OSiH₃, attacked in water by HF₂⁻, with 1 further water molecule", "context": "The cluster is a free molecule that stands for one site of SiO₂, with no lattice to hold it. The etchant is met in buffered and dilute HF. Clusters and etchants are crossed systematically, so this needn't be a workable etch, and one step's rate isn't a film's etch rate.", "cluster_smiles": "O[Si:1](O)(F)[O:2][SiH3]", "etchant_smiles": "[F-:3].F", "numbered_atoms": "1 is the centre, 2 leaves it, and 3 or an atom like it attacks. Protons on N, O, S and halogens are free to move, so the names are of the starting forms.", "total_charge": -1, "method": {"search": "A learned potential (OrbMol-v2), with a correction for the solvent that we fitted to DFT, searched at random for the complexes, intermediates and saddles, with protons passing directly or by way of the other molecules. It kept only paths on which the named etchant breaks the named bond, though a water may bind the centre too, and which leave the cluster's other bonds whole. So an attack by another of the molecules, on another bond or on a capping group may be faster. Most of that search ran on a quicker network that we taught to copy the potential, which then refined the lowest. All structures are closed shells, so no path by way of radicals, or of the solid's own electrons and holes, was searched.", "structures_and_vibrations": "B3LYP-D4 in PySCF, in a C-PCM continuum of water with SMD's radii (but at least 2 Å for metals), then converged the lowest candidates, followed each saddle downhill to both its ends by relaxations in short steps, and gave the vibrations, by differences of its forces. Its basis is def2-SVP on H to F, and def2-TZVP on heavier atoms without the main groups' f functions, with diffuse functions on N, chalcogens and halogens. Every structure, vibration and energy here is from DFT or beyond. ", "energies": "Final energies are single points by PySCF, in the def2-TZVPD basis with density fitting, in SMD's continuum of water at 25 °C, with SMD18's radii for Br and I and at least 2 Å for each metal. Elements past Kr have def2's scalar-relativistic core potentials, and there is no other relativity, no spin–orbit coupling and no counterpoise correction. The second continuum is C-PCM, with 1.2 times the van der Waals radii (1.32 Å for H, and at least 2.4 Å for metals) and no surface tensions. The values in a vacuum are on the same structures. There most ions with two or more negative charges don't bind their last electrons, which only the basis holds in. CCSD(T) is a composite estimate of its basis limit in a vacuum, with ωB97M-V's solvation energy added: Hartree–Fock in quadruple zeta, MP2's correlation extrapolated from triple and quadruple zeta (both by PySCF), and Psi4's DLPNO-CCSD(T) less its local MP2 in triple zeta, with its normal cut-offs, but for a tight one on pairs and looser ones on triples. The bases are jun-cc-pV(n+d)Z for H, B to F and Al to Cl, cc-pwCVnZ for the d block, and aug-cc-pwCVnZ less its highest diffuse shell for the heavier p block, with core potentials from Cu on. The d block's outer cores and the heavier p block's d shells are correlated, and other cores are frozen. On 14 small reactions of ours, the local approximation was 0.014 eV (0.6% of their mean size) from canonical CCSD(T) on average, and at most 0.04 eV (3%), and bound every complex a little too weakly.", "charges_and_bond_orders": "Charges, Wiberg's bond orders (both in intrinsic atomic orbitals) and frontier levels are ωB97M-V's in SMD. Atoms are numbered by their lines in that point's own structure, and angles are in degrees.", "free_energies": "A free energy adds to each method's energy the zero-point and thermal terms of a rigid rotor and harmonic oscillator, with Grimme's free-rotor entropy for soft modes, at 1 mol/L. Each state is the lowest arrangement that was found for it, with no symmetry number or entropy of conformers, so values are for one bond. Changes of conformer and of hydrogen bonds, the moves of protons away from an intermediate's centre or within the reactants' and products' complexes, and a metal's uptake of water are all taken to be fast.", "barriers_and_rates": "The barrier is the largest rise in free energy along the path, from the separate reactants, their complex, or any intermediate that is reached before that rise's top. B3LYP-D4, with estimated thermal terms, judges which minima off the path are so reached. But where such a minimum seemed deep enough to raise the barrier, and its way in lay within about 30 kJ/mol of that top, ωB97M-V at 25 °C settles it for all methods. Every method's barrier is along the path that is lowest by ωB97M-V, which needn't be its own lowest. Rates are Eyring's, with no tunnelling or recrossing. The continuum is that of pure water at 25 °C at every temperature, which is a rough stand-in for a hot or concentrated bath, and its own entropy is counted in the energy. Bringing molecules together costs a gas's entropy here, so a barrier from the separate reactants probably grows too fast with temperature, by roughly 15 kJ/mol in 100 K, and these rates give no reliable activation energy."}, "known_errors": "These calculations missed their check against measurements, in every method. On 31 measured rates of molecules in water, ωB97M-V's barriers are 13 kJ/mol (17%) off on average, which is over a hundredfold in rate. It orders 49 of 53 clearly different pairs of molecules' rates rightly, but its differences are about as far off as the measured ones are large. Against 19 etch rates of Si, Ge and their compounds, each taken as one site's barrier, it's 27 kJ/mol (30%) off, and orders only 16 of 21 clear pairs rightly, so it doesn't predict selectivities. Its 22 activation energies are 30 kJ/mol (51%) too low on average. No molecule tested an oxidation, fluoride's attack on Si, or any bond of Si or Ge but Si–O, and nothing tested HfO₂, ZrO₂, a low-k film or any III–V compound but AlN. For Si–O bonds, ωB97M-V's barriers are 13 kJ/mol (19%) too high on average for four methylsiloxanes with H₃O⁺ and OH⁻, but 30 (30%) too low against six etch rates of silica. The continuum alone hydrates a small ion too weakly, so with few waters the separate reactants lie too high, by tens of kJ/mol where there are none, and the levels above them are too low. The barrier can still be much higher, with so little water to carry a proton or hydrate the group that leaves. In our own tests, three new searches in place of the one, with an earlier and less thorough way of following them up, moved 102 barriers by 4 kJ/mol (6%) on average, 13 of them by over 10, and by at most 26. Converging and vibrating the structures again in a triple-zeta basis on every atom moved 21 smaller cases' barriers by 1.2 kJ/mol (1.4%) on average, and by at most 4. The forces leave out the grid's response. Adding it, on a finer grid, moved 34 structures' free energies by 0.3 kJ/mol on average (0.4% of a typical barrier), and by at most 3.", "separate_reactants": {"about": "The zero of every level is the cluster alone at 1 mol/L, and the etchant together with its waters at 1 mol/L, each in the continuum.", "cluster": {"centre": "Si2", "centre's_charge": 2.03, "centre's_neighbours": [{"atoms": "Si2–O5", "group": "O(Si), which leaves", "length_ang": 1.601, "bond_order": 0.75, "charge": -1.02, "hydrogen_bonds_accepted": 0}, {"atoms": "Si2–O1", "group": "OH", "length_ang": 1.622, "bond_order": 0.77, "charge": -0.91, "hydrogen_bonds_accepted": 0, "angle_from_the_leaving_atom": 113}, {"atoms": "Si2–O3", "group": "OH", "length_ang": 1.62, "bond_order": 0.77, "charge": -0.91, "hydrogen_bonds_accepted": 0, "angle_from_the_leaving_atom": 109}, {"atoms": "Si2–F4", "group": "F", "length_ang": 1.611, "bond_order": 0.62, "charge": -0.59, "hydrogen_bonds_accepted": 0, "angle_from_the_leaving_atom": 107}], "highest_filled_eV": -11.373, "lowest_empty_eV": 0.613, "imaginary_modes_counted_as_real_per_cm": ["38i"]}, "etchant_with_its_waters": {"molecules": "HF₂⁻ + H₂O", "highest_filled_eV": -11.22, "imaginary_modes_counted_as_real_per_cm": ["16i"]}}, "mechanism": "associative: the centre takes a new group, and the bond breaks afterwards", "lowest_path_found": [{"point": "the reactants' complex", "molecules": "Si₂H₅O₃F + HF₂⁻ + H₂O", "free_energy_at_25_C_kJ_per_mol": {"ωB97M-V": 4.5, "PBE0-D3(BJ)": -0.1, "r²SCAN-D4": -4.1, "LC-ωPBE-D3(BJ)": 7.8, "CCSD(T)": 7.2, "ωB97M-V in C-PCM": 1.6}, "energy_without_thermal_terms_by_ωB97M-V_kJ_per_mol": -51.2, "centre": "Si2", "centre's_charge": 2.0, "centre's_neighbours": [{"atoms": "Si2–O5", "group": "O(Si), which leaves", "length_ang": 1.614, "bond_order": 0.73, "charge": -1.03, "hydrogen_bonds_accepted": 0}, {"atoms": "Si2–O1", "group": "OH", "length_ang": 1.614, "bond_order": 0.8, "charge": -0.94, "hydrogen_bonds_accepted": 0, "angle_from_the_leaving_atom": 109}, {"atoms": "Si2–O3", "group": "OH", "length_ang": 1.615, "bond_order": 0.8, "charge": -0.95, "hydrogen_bonds_accepted": 0, "angle_from_the_leaving_atom": 109}, {"atoms": "Si2–F4", "group": "F", "length_ang": 1.62, "bond_order": 0.61, "charge": -0.59, "hydrogen_bonds_accepted": 0, "angle_from_the_leaving_atom": 107}]}, {"point": "saddle 1", "what": "Between the two ends of its descents, Si2–F8 forms.", "unstable_mode_per_cm": "148i", "that_mode_mostly_changes": ["Si2–F8"], "free_energy_at_25_C_kJ_per_mol": {"ωB97M-V": 18.0, "PBE0-D3(BJ)": 26.0, "r²SCAN-D4": 15.2, "LC-ωPBE-D3(BJ)": 29.3, "CCSD(T)": 22.4, "ωB97M-V in C-PCM": 19.8}, "energy_without_thermal_terms_by_ωB97M-V_kJ_per_mol": -46.9, "centre": "Si2", "centre's_charge": 1.96, "centre's_neighbours": [{"atoms": "Si2–O5", "group": "O(Si), which leaves", "length_ang": 1.638, "bond_order": 0.7, "charge": -1.02, "hydrogen_bonds_accepted": 0}, {"atoms": "Si2–O1", "group": "OH", "length_ang": 1.63, "bond_order": 0.78, "charge": -0.93, "hydrogen_bonds_accepted": 0, "angle_from_the_leaving_atom": 118}, {"atoms": "Si2–O3", "group": "OH", "length_ang": 1.649, "bond_order": 0.73, "charge": -0.92, "hydrogen_bonds_accepted": 0, "angle_from_the_leaving_atom": 118}, {"atoms": "Si2–F4", "group": "F", "length_ang": 1.649, "bond_order": 0.55, "charge": -0.63, "hydrogen_bonds_accepted": 0, "angle_from_the_leaving_atom": 98}, {"atoms": "Si2–F8", "group": "F", "length_ang": 2.168, "bond_order": 0.21, "charge": -0.62, "hydrogen_bonds_accepted": 1, "angle_from_the_leaving_atom": 83}]}, {"point": "intermediate 1", "what": "an adduct", "molecules": "Si₂H₅O₃F₂⁻ + HF + H₂O", "free_energy_at_25_C_kJ_per_mol": {"ωB97M-V": 4.6, "PBE0-D3(BJ)": 11.8, "r²SCAN-D4": 2.2, "LC-ωPBE-D3(BJ)": 13.3, "CCSD(T)": 5.3, "ωB97M-V in C-PCM": 4.6}, "energy_without_thermal_terms_by_ωB97M-V_kJ_per_mol": -62.5, "centre": "Si2", "centre's_charge": 1.95, "centre's_neighbours": [{"atoms": "Si2–O5", "group": "O(Si), which leaves", "length_ang": 1.666, "bond_order": 0.67, "charge": -1.03, "hydrogen_bonds_accepted": 0}, {"atoms": "Si2–O1", "group": "OH", "length_ang": 1.671, "bond_order": 0.71, "charge": -0.92, "hydrogen_bonds_accepted": 0, "angle_from_the_leaving_atom": 120}, {"atoms": "Si2–O3", "group": "OH", "length_ang": 1.688, "bond_order": 0.65, "charge": -0.84, "hydrogen_bonds_accepted": 1, "angle_from_the_leaving_atom": 118}, {"atoms": "Si2–F4", "group": "F", "length_ang": 1.69, "bond_order": 0.5, "charge": -0.66, "hydrogen_bonds_accepted": 0, "angle_from_the_leaving_atom": 92}, {"atoms": "Si2–F7", "group": "F", "length_ang": 1.767, "bond_order": 0.44, "charge": -0.64, "hydrogen_bonds_accepted": 1, "angle_from_the_leaving_atom": 90}]}, {"point": "saddle 2", "what": "Between the two ends of its descents, Si2–O5 breaks and H15 moves from F8 to O5.", "unstable_mode_per_cm": "120i", "that_mode_mostly_changes": ["Si2–O5"], "free_energy_at_25_C_kJ_per_mol": {"ωB97M-V": 31.7, "PBE0-D3(BJ)": 36.8, "r²SCAN-D4": 25.5, "LC-ωPBE-D3(BJ)": 40.0, "CCSD(T)": 34.0, "ωB97M-V in C-PCM": 35.0}, "energy_without_thermal_terms_by_ωB97M-V_kJ_per_mol": -32.1, "centre": "Si2", "centre's_charge": 1.99, "centre's_neighbours": [{"atoms": "Si2–O5", "group": "OH(Si), which leaves", "length_ang": 2.112, "bond_order": 0.28, "charge": -0.89, "hydrogen_bonds_accepted": 0}, {"atoms": "Si2–O1", "group": "OH", "length_ang": 1.631, "bond_order": 0.78, "charge": -0.93, "hydrogen_bonds_accepted": 0, "angle_from_the_leaving_atom": 87}, {"atoms": "Si2–O3", "group": "OH", "length_ang": 1.643, "bond_order": 0.74, "charge": -0.91, "hydrogen_bonds_accepted": 0, "angle_from_the_leaving_atom": 86}, {"atoms": "Si2–F4", "group": "F", "length_ang": 1.649, "bond_order": 0.56, "charge": -0.63, "hydrogen_bonds_accepted": 0, "angle_from_the_leaving_atom": 176}, {"atoms": "Si2–F7", "group": "F", "length_ang": 1.627, "bond_order": 0.59, "charge": -0.59, "hydrogen_bonds_accepted": 0, "angle_from_the_leaving_atom": 82}], "other_changing_bonds": [{"atoms": "O5–H15", "length_ang": 1.056, "bond_order": 0.59}, {"atoms": "F8–H15", "length_ang": 1.361, "bond_order": 0.23}]}, {"point": "the products' complex", "molecules": "SiH₂O₂F₃⁻ + SiH₄O + H₂O", "free_energy_at_25_C_kJ_per_mol": {"ωB97M-V": -17.5, "PBE0-D3(BJ)": -8.6, "r²SCAN-D4": -18.4, "LC-ωPBE-D3(BJ)": -5.7, "CCSD(T)": -19.3, "ωB97M-V in C-PCM": -12.3}, "energy_without_thermal_terms_by_ωB97M-V_kJ_per_mol": -82.1, "centre": "Si2", "centre's_charge": 2.01, "centre's_neighbours": [{"atoms": "Si2–O5", "group": "OH(Si), which leaves", "length_ang": 3.855, "bond_order": 0, "charge": -0.94, "hydrogen_bonds_accepted": 0}, {"atoms": "Si2–O1", "group": "OH", "length_ang": 1.674, "bond_order": 0.69, "charge": -0.89, "hydrogen_bonds_accepted": 1}, {"atoms": "Si2–O3", "group": "OH", "length_ang": 1.677, "bond_order": 0.68, "charge": -0.88, "hydrogen_bonds_accepted": 1}, {"atoms": "Si2–F4", "group": "F", "length_ang": 1.715, "bond_order": 0.5, "charge": -0.66, "hydrogen_bonds_accepted": 0}, {"atoms": "Si2–F7", "group": "F", "length_ang": 1.643, "bond_order": 0.59, "charge": -0.61, "hydrogen_bonds_accepted": 0}, {"atoms": "Si2–F8", "group": "F", "length_ang": 1.689, "bond_order": 0.5, "charge": -0.64, "hydrogen_bonds_accepted": 0}], "imaginary_modes_counted_as_real_per_cm": ["4i"]}], "barrier": {"at_25_C_kJ_per_mol": {"ωB97M-V": 31.7, "PBE0-D3(BJ)": 36.9, "r²SCAN-D4": 29.6, "LC-ωPBE-D3(BJ)": 40.0, "CCSD(T)": 34.0, "ωB97M-V in C-PCM": 35.0}, "range_over_the_methods_kJ_per_mol": 10.4, "that_range_as_percent_of_ωB97M-V's_barrier": 33, "by_ωB97M-V_it_runs": "from the separate reactants to saddle 2", "its_parts_by_ωB97M-V_kJ_per_mol": {"energy_in_a_vacuum": -100.3, "the_continuum": 68.2, "zero_point_energy": 12.7, "thermal_enthalpy": -2.0, "minus_T_times_entropy": 53.0}, "the_same_rise_by_the_structures'_B3LYP-D4_kJ_per_mol": 51.0}, "rates": [{"celsius": 25, "barrier_by_ωB97M-V_kJ_per_mol": 31.7, "log10_of_the_rate_per_second_with_1_mol_per_L_of_etchant": {"ωB97M-V": 7.2, "PBE0-D3(BJ)": 6.3, "r²SCAN-D4": 7.6, "LC-ωPBE-D3(BJ)": 5.8, "CCSD(T)": 6.8, "ωB97M-V in C-PCM": 6.7}, "log10_of_the_dilute_rate_constant_from_the_separate_reactants_by_ωB97M-V_L_per_mol_s": 7.2}, {"celsius": 80, "barrier_by_ωB97M-V_kJ_per_mol": 41.6, "log10_of_the_rate_per_second_with_1_mol_per_L_of_etchant": {"ωB97M-V": 6.7, "PBE0-D3(BJ)": 6.0, "r²SCAN-D4": 7.6, "LC-ωPBE-D3(BJ)": 5.5, "CCSD(T)": 6.4, "ωB97M-V in C-PCM": 6.2}}], "net_reaction": {"about": "That bond's reaction with the neutral reagent, between separate molecules in the continuum with no explicit water, each at 1 mol/L but for water, which is pure. Against eight measured equilibria, ωB97M-V's net reactions are 28 kJ/mol (109%) too favourable for the four in which HF replaces a borate's OH, and 6 (47%) off on average for the rest. Against the NBS tables (Wagman et al., J. Phys. Chem. Ref. Data 11, Suppl. 2, 1982), ωB97M-V in SMD hydrates a lone HF 14 kJ/mol (43%) too weakly, and a water 4 kJ/mol (16%) too strongly, which by itself makes the side with HF too high.", "smiles": "F + O[Si](O)(F)O[SiH3] >> O[SiH3] + O[Si](O)(F)F", "free_energy_at_25_C_kJ_per_mol": {"ωB97M-V": -25.3, "PBE0-D3(BJ)": -23.9, "r²SCAN-D4": -28.9, "LC-ωPBE-D3(BJ)": -22.0, "CCSD(T)": -24.2, "ωB97M-V in C-PCM": -21.9}, "energy_without_thermal_terms_by_ωB97M-V_kJ_per_mol": -19.7}, "other_saddles_or_held_points": {"about": "These are the structures' own B3LYP-D4 energies, with no thermal terms, above the reactants' complex. None is on the paths above.", "list": [{"between": ["intermediate 1", "an adduct"], "is_a_saddle": true, "energy_kJ_per_mol": 49.6, "changing_bonds_ang": ["O–H 1.14", "F–H 1.37", "O–H 1.06", "O–H 1.29"]}, {"between": ["the products' complex", "an adduct"], "is_a_saddle": true, "energy_kJ_per_mol": 52.6, "changing_bonds_ang": ["Si–O 2.24"]}]}, "starts_in_the_search": 9871, "series": ["Si–OSiH₃, with OH or F on the centre, in which what changes is the number of F groups on the centre", "Si(OH)₂F–OSiH₃ with each etchant"], "structures_ang": {"the separate cluster": ["O -0.941 -0.602 2.108", "Si -0.196 0.343 1.020", "O 1.367 0.497 1.417", "F -0.907 1.789 1.046", "O -0.298 -0.211 -0.478", "Si 0.208 -0.415 -2.037", "H -1.900 -0.738 2.070", "H 1.624 0.772 2.311", "H -0.472 0.583 -2.893", "H -0.159 -1.785 -2.459", "H 1.676 -0.231 -2.105"], "the reactants' complex": ["O -1.039 0.146 1.074", "Si 0.381 0.450 0.369", "O 1.012 -0.747 -0.514", "F 0.185 1.737 -0.595", "O 1.445 0.861 1.510", "Si 3.010 0.777 2.030", "F -0.291 -1.842 -2.426", "F -2.535 -1.416 -2.508", "O -3.234 0.026 -0.388", "H -1.874 0.107 0.519", "H 0.496 -1.172 -1.259", "H 3.317 -0.607 2.461", "H 3.926 1.174 0.934", "H 3.152 1.707 3.172", "H -1.446 -1.624 -2.473", "H -3.494 0.907 -0.699", "H -3.012 -0.484 -1.207"], "saddle 1": ["O 0.456 -0.661 -1.756", "Si 1.099 0.660 -1.051", "O 0.608 2.171 -1.491", "F 2.491 0.688 -1.934", "O 1.785 0.479 0.426", "Si 1.315 0.389 2.003", "F -2.558 -0.437 0.877", "F -0.733 0.782 0.101", "O -1.855 -2.036 -1.239", "H -1.613 -2.938 -0.979", "H -0.236 2.424 -1.087", "H 2.557 0.174 2.785", "H 0.406 -0.756 2.243", "H 0.683 1.648 2.462", "H -1.750 0.107 0.549", "H -2.254 -1.641 -0.437", "H -0.402 -1.056 -1.473"], "intermediate 1": ["O 1.312 2.241 -0.312", "Si 0.934 0.639 -0.024", "O 0.412 0.104 1.489", "F 2.531 0.352 0.448", "O 1.039 -0.479 -1.255", "Si -0.031 -1.082 -2.348", "F -0.748 0.968 -0.457", "F 1.677 -0.885 3.318", "O -2.356 0.078 1.563", "H 0.557 2.764 -0.617", "H -0.561 0.052 1.636", "H -0.515 -0.035 -3.281", "H -1.195 -1.719 -1.684", "H 0.690 -2.115 -3.132", "H 1.179 -0.476 2.552", "H -2.195 0.402 0.657", "H -2.730 -0.809 1.448"], "saddle 2": ["O 1.461 1.036 1.441", "Si 1.431 1.498 -0.123", "O 0.506 2.737 -0.677", "F 2.826 2.376 -0.066", "O -0.314 0.323 -0.319", "Si -0.714 -0.689 -1.589", "F 1.993 0.460 -1.243", "F -0.800 -0.212 1.973", "O -0.897 -2.853 1.742", "H 0.690 0.535 1.805", "H -0.431 2.531 -0.806", "H -2.120 -1.115 -1.397", "H 0.162 -1.882 -1.624", "H -0.573 0.088 -2.839", "H -0.648 0.064 0.649", "H -0.883 -1.871 1.856", "H -1.690 -3.026 1.214"], "the products' complex": ["O 0.665 -1.078 1.883", "Si 1.411 0.250 1.189", "O 1.763 0.360 -0.447", "F 2.962 -0.412 1.503", "O -0.125 0.541 -2.335", "Si -1.649 1.021 -1.931", "F 1.779 1.526 2.155", "F -0.106 0.921 0.873", "O -1.758 -2.127 1.052", "H 0.566 0.479 -1.624", "H 2.631 0.017 -0.705", "H -1.673 2.364 -1.299", "H -2.325 0.056 -1.026", "H -2.404 1.075 -3.207", "H -0.904 -1.724 1.332", "H 1.277 -1.759 2.198", "H -2.110 -1.511 0.392"]}, "run_times": ["search by a learned potential (OrbMol-v2) plus a model of solvation, 2 runs (11 to 17 atoms): 97 to 897 s each on 16 vCPUs (AMD EPYC).", "convergence of saddles, with the descents to their ends, by B3LYP-D4 in C-PCM water, in PySCF, 4 runs (17 atoms): 204 to 485 s each on 8 vCPUs (AMD EPYC, Intel Xeon).", "relaxation of the lowest candidates by B3LYP-D4 in C-PCM water, in PySCF, 3 runs (17 atoms): 185 to 482 s each on 8 vCPUs (AMD EPYC).", "vibrations by B3LYP-D4 in C-PCM water, in PySCF, 6 runs (17 atoms): 227 to 313 s each on 16 vCPUs (AMD EPYC, Intel Xeon).", "def2-TZVPD single points in PySCF, in four functionals in SMD water, and in ωB97M-V also in C-PCM and a vacuum, 13 runs (2 to 17 atoms): 11 to 535 s each on 4 vCPUs (AMD EPYC, Intel Xeon).", "relaxation of the lowest candidates by B3LYP-D4 in C-PCM water, in PySCF, 5 runs (2 to 11 atoms): 12 to 236 s each on 4 vCPUs (AMD EPYC).", "vibrations by B3LYP-D4 in C-PCM water, in PySCF, 5 runs (2 to 11 atoms): 7 to 245 s each on 4 vCPUs (AMD EPYC).", "search by a learned potential (OrbMol-v2) plus a model of solvation, 4 runs (2 to 7 atoms): 11 to 308 s each on 4 vCPUs (AMD EPYC)."]}